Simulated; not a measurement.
{"formula": "LaY3O6", "space_group": "Ia-3", "property": "band gap", "method": {"name": "HSE06, without phonons or spin–orbit coupling, but for the values that name the coupling", "program": "dft"}, "notes": ["HSE06's band edges were sought on its k-mesh, at points where the ground state's bands lie at or near their edges, and where its own levels pointed to a narrower gap. So a place that symmetry doesn't fix is usually taken from those bands, and is only rough.", "Coordinates of k are in the reciprocal axes of the conventional cell."], "values": {"band_gap_eV": 5.48, "gap_type": "indirect", "valence_top_at": "near k = (0.67, 0, 0)", "conduction_bottom_at": "Γ", "least_direct_gap_eV": 5.53, "least_direct_gap_at": "Γ", "band_gap_with_spin_orbit_eV": 5.44}, "structure": {"cell": {"a": 10.801}, "sites": [["La", "8a", 0, 0, 0], ["Y", "24d", 0.2787, 0, 0.25], ["O", "48e", 0.1046, 0.1466, 0.6312]], "relaxed_in": "r²SCAN", "starting_structure": "an ordered model of a disordered alloy, made by putting other elements into a structure from the Materials Project or the Crystallography Open Database and relaxing it with the learned potential PET-OMat"}, "ground_state": {"method": "r²SCAN", "program": "dft", "energy_above_hull_meV_per_atom": 26, "band_gap_eV": 4.53, "magnetic_order": "none"}, "notes_on_the_results": {"notes": ["The gap with spin–orbit coupling is HSE06's, less the 0.04 eV that the coupling takes from the gap in r²SCAN on this structure."], "on_the_method": {"known_error": "In our tests on crystals other than halides to which it gave 4 to 6 eV, HSE06 missed 14 measured band gaps by 0.4 eV on average, nearly always too narrow, and 28 edges of absorption by as much, either way."}}, "run_times": {"this_property": ["HSE06 single point with band energies (40 atoms, 2×2×2 k-mesh, bands at 3 k-points): 42 s on 16 vCPUs (AMD EPYC).", "r²SCAN+SOC single point with band energies (40 atoms, 3×3×3 k-mesh, with a search for the band edges over many further k-points): 28 s on 16 vCPUs (AMD EPYC).", "Together these used 19 vCPU-minutes.", "Of these, the runs added for a study of the band edges with spin–orbit coupling (methods run: r²SCAN+SOC) used 7.5 vCPU-minutes.", "A calculation may also rest on runs that weren't added for it."]}}